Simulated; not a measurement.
{"material": "amorphous P₀.₈Mg₀.₂O₂.₂ on monolayer MoS₂", "family": "amorphous insulators on monolayer channels", "design": {"channel": "MoS2", "host": "P", "guest": "Mg", "share": 0.2, "nitrogen": 0}, "what": "one periodic stack of amorphous P₀.₈Mg₀.₂O₂.₂ and monolayer MoS₂, with two interfaces", "formula": "Mg8Mo12H8O92P32S24", "method": "A stack is periodic, with one perfect trigonal prismatic sheet of 12 formula units between the two faces of a film of the insulator. The film was melted and quenched alone by the learned potential PET-MAD, with every mass set to 25 u, and four hydrogens on each face, which extra anions balance (two H₂O in an oxide). Restraints kept it within 21 Å, the anions apart, and each hydrogen on an anion near its face. That potential, with D3's dispersion, laid the sheet on the film and set the stack's height. Then r²SCAN+rVV10 relaxed its atoms for up to about eight steps at Γ, and r²SCAN at one other k-point lined up the sheet and the film's middle by the potentials at their atoms. The insulator's edges are medians over 5 cells of the glass alone, which PET-MAD quenched and r²SCAN relaxed. They are from PBE0 with 1/ε∞ of exact exchange, in one snapshot of PET-MAD's zero-point and 300 K vibrations. The sheet is cut from the 2H crystal, as r²SCAN+rVV10 relaxes that. Its edges are the free sheet's in HSE06, each moved as spin–orbit coupling moves r²SCAN's. The code is our DFT code, but for the crystal, the spin–orbit shifts and the glass's ε∞, which are VASP's.", "check_against_measurements": {"summary": "This method failed its check, against 20 barriers for holes by photoemission on MoS₂ and WS₂ of one or more layers. A change of insulator was 1.31 eV off (root mean square), where 0.5 was allowed and predicting no change gives 1.28. The values were 1.0 eV off, and the worst, one each of TiO₂ and ZnO, 2.5 eV. Three changes of channel on silica were 0.95 eV off, against 0.57. Six conduction edges by internal photoemission were from 0.4 eV too low to 1.4 eV too high. These figures are from before hydrogen was tethered to the anions in the melt. The channel's gap, which the barrier for electrons subtracts, is unchecked, as are the density, the permittivity and the bonds.", "properties": {}}, "caveats": ["The barriers rest on the dipoles of the film's faces, which the potential and the assumed amount of hydrogen set, and the standard errors leave that out. The potential feels no long-range field, and nothing keeps a film unpolarised. So a stack's barriers are for the film's middle, between faces whose own can differ by 2 eV. An insulator that is grown on a sheet may meet it quite differently, and its screening of the sheet's gap isn't included.", "A stack has a gap if r²SCAN gives it over 0.3 eV at its one k-point. The others are averaged in, and the mean is unsound if they are the majority.", "By our own rule, a cell is partly crystallised if its cations' strongest Bragg peak is over half a perfect crystal's. Glassy ones have 0.15 to 0.4 of it, and some lie between.", "The hybrid's gaps of these glasses can miss those of real films by about 2 eV either way. Silica's is 9.9 eV against a measured 8.9 (Afanas'ev and Stesmans, 2000).", "The quick quench leaves defects in some films, such as molecules of water, or silicon with under four anions."], "this_stack": {"electron_barrier_ev": 4.814, "hole_barrier_ev": 2.269, "r2scan_gap_at_one_k_point_ev": 0.049}, "mean_of_all_stacks": {"electron_barrier_ev": 2.869, "hole_barrier_ev": 4.214, "percent_with_a_gap": 75.0}, "partly_crystallised": false, "strongest_bragg_peak_of_the_cations": 0.217, "closest_pair_across_without_hydrogen": {"atoms": "S–O", "angstrom": 2.8}, "hydrogens_on_no_anion": 0, "oxygens_with_two_or_more_hydrogens": 1, "quench_ps": 14.4, "structure_from_learned_potential": {"lattice_angstrom": [[11.0, 0.0, 0.0], [-5.5, 9.526, 0.0], [0.0, 0.0, 26.476]], "sites_fractional": [["Mo", 0.1307, 0.6427, 0.0548], ["S", 0.7976, 0.3119, 0.9985], ["S", 0.7977, 0.3106, 0.1149], ["Mo", 0.2964, 0.9751, 0.0541], ["S", 0.9635, 0.6412, 0.9963], ["S", 0.9661, 0.6453, 0.1137], ["Mo", 0.1314, 0.1434, 0.0544], ["S", 0.7972, 0.811, 0.996], ["S", 0.7985, 0.81, 0.1136], ["Mo", 0.2981, 0.4769, 0.0543], ["S", 0.963, 0.1437, 0.9973], ["S", 0.9658, 0.1433, 0.1142], ["Mo", 0.4649, 0.8098, 0.055], ["S", 0.1299, 0.4757, 0.9961], ["S", 0.1327, 0.478, 0.1138], ["Mo", 0.464, 0.3092, 0.0547], ["S", 0.1304, 0.9767, 0.9951], ["S", 0.1308, 0.9762, 0.112], ["Mo", 0.631, 0.6442, 0.0549], ["S", 0.2983, 0.3103, 0.9955], ["S", 0.2978, 0.31, 0.1132], ["Mo", 0.7976, 0.9768, 0.0557], ["S", 0.4652, 0.6442, 0.9958], ["S", 0.4638, 0.6429, 0.1135], ["Mo", 0.6308, 0.1435, 0.0557], ["S", 0.2976, 0.8082, 0.996], ["S", 0.2974, 0.8101, 0.1134], ["Mo", 0.7983, 0.4774, 0.056], ["S", 0.4635, 0.1418, 0.9965], ["S", 0.4617, 0.141, 0.1131], ["Mo", 0.9642, 0.8093, 0.0541], ["S", 0.6322, 0.4776, 0.9967], ["S", 0.6301, 0.4773, 0.1136], ["Mo", 0.9644, 0.3105, 0.0559], ["S", 0.6322, 0.9778, 0.9966], ["S", 0.6308, 0.9767, 0.1144], ["P", 0.9567, 0.0031, 0.5513], ["O", 0.2629, 0.6122, 0.727], ["O", 0.6964, 0.2973, 0.5598], ["Mg", 0.6508, 0.3846, 0.3793], ["O", 0.6569, 0.5921, 0.6424], ["P", 0.9718, 0.0691, 0.8463], ["O", 0.8248, 0.2962, 0.4804], ["O", 0.5957, 0.3037, 0.3062], ["O", 0.7729, 0.4489, 0.6652], ["O", 0.3671, 0.5361, 0.7942], ["P", 0.8139, 0.7101, 0.7517], ["O", 0.4312, 0.491, 0.4744], ["O", 0.5928, 0.9348, 0.6138], ["P", 0.8197, 0.6801, 0.4712], ["P", 0.878, 0.3605, 0.8592], ["O", 0.3083, 0.9745, 0.8401], ["O", 0.8879, 0.1514, 0.2416], ["O", 0.4814, 0.2571, 0.4155], ["O", 0.6335, 0.1639, 0.6984], ["O", 0.029, 0.4829, 0.6797], ["O", 0.0007, 0.5037, 0.858], ["P", 0.1386, 0.3009, 0.5551], ["O", 0.7267, 0.4768, 0.2357], ["P", 0.3714, 0.5814, 0.3381], ["O", 0.1668, 0.9072, 0.2836], ["P", 0.0067, 0.7522, 0.5571], ["P", 0.9699, 0.2631, 0.7704], ["P", 0.5064, 0.4811, 0.6208], ["P", 0.543, 0.052, 0.7339], ["O", 0.3038, 0.0664, 0.4728], ["P", 0.854, 0.2682, 0.4215], ["P", 0.4325, 0.4085, 0.5173], ["O", 0.1831, 0.9426, 0.7465], ["O", 0.9134, 0.2301, 0.7194], ["P", 0.3031, 0.565, 0.599], ["O", 0.2517, 0.0785, 0.2128], ["Mg", 0.665, 0.8763, 0.8045], ["Mg", 0.1707, 0.8707, 0.4516], ["O", 0.07, 0.3301, 0.5144], ["O", 0.7504, 0.5665, 0.347], ["O", 0.4811, 0.3018, 0.5085], ["O", 0.7179, 0.2446, 0.2351], ["O", 0.426, 0.5655, 0.6315], ["P", 0.7005, 0.2149, 0.5175], ["O", 0.2719, 0.384, 0.7154], ["P", 0.2588, 0.4763, 0.7511], ["O", 0.6895, 0.5495, 0.7367], ["O", 0.5255, 0.9723, 0.3672], ["O", 0.1567, 0.746, 0.6957], ["P", 0.8292, 0.2263, 0.2699], ["P", 0.7835, 0.7123, 0.3393], ["O", 0.8727, 0.7185, 0.6935], ["P", 0.4477, 0.1841, 0.4649], ["Mg", 0.0511, 0.4842, 0.3455], ["P", 0.0905, 0.817, 0.3337], ["P", 0.7256, 0.0382, 0.5911], ["O", 0.3709, 0.7179, 0.3585], ["O", 0.8657, 0.2799, 0.8067], ["O", 0.001, 0.8837, 0.2133], ["O", 0.7059, 0.0774, 0.5327], ["O", 0.9548, 0.7609, 0.4422], ["O", 0.7083, 0.7134, 0.2863], ["O", 0.3563, 0.5031, 0.8901], ["O", 0.333, 0.8381, 0.4317], ["O", 0.5078, 0.2642, 0.2141], ["Mg", 0.1058, 0.871, 0.8134], ["O", 0.75, 0.7878, 0.3788], ["P", 0.444, 0.8336, 0.4024], ["O", 0.9162, 0.7136, 0.7889], ["O", 0.7233, 0.1244, 0.3133], ["P", 0.6049, 0.2658, 0.8908], ["O", 0.052, 0.995, 0.8435], ["P", 0.5763, 0.9893, 0.3107], ["O", 0.4778, 0.9786, 0.272], ["O", 0.8291, 0.1734, 0.6159], ["Mg", 0.5771, 0.6387, 0.4318], ["P", 0.1625, 0.6143, 0.6834], ["P", 0.5965, 0.7528, 0.2674], ["O", 0.5249, 0.74, 0.8478], ["O", 0.4642, 0.5505, 0.3697], ["O", 0.7515, 0.8009, 0.7591], ["O", 0.2866, 0.3134, 0.5427], ["O", 0.9562, 0.0237, 0.4962], ["O", 0.4458, 0.6307, 0.2827], ["O", 0.3963, 0.9392, 0.7125], ["O", 0.8156, 0.988, 0.851], ["O", 0.0651, 0.149, 0.579], ["O", 0.0819, 0.7617, 0.8785], ["O", 0.4973, 0.1337, 0.7764], ["O", 0.2418, 0.9827, 0.6507], ["P", 0.2427, 0.921, 0.6989], ["P", 0.6302, 0.3189, 0.2521], ["O", 0.8291, 0.1198, 0.4199], ["O", 0.1584, 0.9093, 0.3773], ["O", 0.1798, 0.4031, 0.6034], ["O", 0.2232, 0.4778, 0.3276], ["O", 0.3402, 0.6159, 0.5479], ["O", 0.0011, 0.3819, 0.4088], ["O", 0.748, 0.2875, 0.3921], ["O", 0.8594, 0.2637, 0.9015], ["Mg", 0.823, 0.2966, 0.6667], ["O", 0.5666, 0.1067, 0.8671], ["O", 0.0774, 0.6757, 0.3308], ["O", 0.94, 0.8045, 0.3214], ["O", 0.109, 0.4081, 0.7794], ["O", 0.5527, 0.8132, 0.429], ["O", 0.0403, 0.188, 0.8865], ["P", 0.3843, 0.6097, 0.8514], ["O", 0.4455, 0.3396, 0.6396], ["O", 0.1265, 0.7977, 0.5216], ["O", 0.4707, 0.2455, 0.8541], ["O", 0.0764, 0.0775, 0.2777], ["O", 0.2717, 0.659, 0.849], ["P", 0.1299, 0.9952, 0.2459], ["O", 0.9224, 0.3634, 0.2943], ["O", 0.5619, 0.1435, 0.4823], ["O", 0.5994, 0.9763, 0.7638], ["O", 0.5327, 0.5035, 0.5614], ["Mg", 0.8012, 0.9425, 0.4421], ["O", 0.7372, 0.3702, 0.8548], ["O", 0.7399, 0.7622, 0.4781], ["O", 0.7095, 0.5408, 0.4484], ["O", 0.9979, 0.6833, 0.6053], ["O", 0.2571, 0.6485, 0.6345], ["O", 0.625, 0.8744, 0.3055], ["O", 0.9993, 0.8987, 0.5706], ["O", 0.8139, 0.9576, 0.5779], ["O", 0.6101, 0.7825, 0.2136], ["O", 0.003, 0.1519, 0.7916], ["P", 0.4452, 0.0993, 0.8315], ["P", 0.7509, 0.5633, 0.6804], ["O", 0.8592, 0.6588, 0.5276], ["H", 0.7097, 0.4929, 0.2011], ["H", 0.4098, 0.1824, 0.2202], ["H", 0.0124, 0.1069, 0.262], ["H", 0.9168, 0.8283, 0.233], ["H", 0.9722, 0.2184, 0.8975], ["H", 0.1737, 0.583, 0.8537], ["H", 0.0324, 0.6594, 0.8738], ["H", 0.1751, 0.7855, 0.8892]]}, "structure_after_r2scan": {"lattice_angstrom": [[11.0, 0.0, 0.0], [-5.5, 9.526, 0.0], [0.0, 0.0, 26.476]], "sites_fractional": [["Mo", 0.0868, 0.6265, 0.0529], ["S", 0.7533, 0.2933, 0.9965], ["S", 0.7525, 0.2935, 0.1128], ["Mo", 0.2522, 0.9593, 0.0521], ["S", 0.9197, 0.6255, 0.9939], ["S", 0.9208, 0.6279, 0.1116], ["Mo", 0.0869, 0.1277, 0.0528], ["S", 0.753, 0.7946, 0.9941], ["S", 0.7553, 0.7936, 0.1118], ["Mo", 0.2539, 0.4603, 0.0531], ["S", 0.9184, 0.1265, 0.9955], ["S", 0.9209, 0.1265, 0.1127], ["Mo", 0.4211, 0.7936, 0.0536], ["S", 0.0867, 0.459, 0.9946], ["S", 0.088, 0.4611, 0.1123], ["Mo", 0.4197, 0.293, 0.0528], ["S", 0.0863, 0.9611, 0.993], ["S", 0.087, 0.9601, 0.11], ["Mo", 0.587, 0.6284, 0.0533], ["S", 0.2534, 0.2943, 0.9938], ["S", 0.2538, 0.2932, 0.1119], ["Mo", 0.7531, 0.9598, 0.0539], ["S", 0.4205, 0.6276, 0.9948], ["S", 0.4205, 0.6271, 0.1124], ["Mo", 0.586, 0.1269, 0.0534], ["S", 0.2543, 0.7923, 0.9942], ["S", 0.2527, 0.7939, 0.1117], ["Mo", 0.7526, 0.4598, 0.0534], ["S", 0.42, 0.1266, 0.9939], ["S", 0.4178, 0.125, 0.111], ["Mo", 0.9208, 0.7938, 0.0521], ["S", 0.5866, 0.4611, 0.9947], ["S", 0.5859, 0.4603, 0.112], ["Mo", 0.9205, 0.2936, 0.0541], ["S", 0.5873, 0.96, 0.9947], ["S", 0.5867, 0.9605, 0.1127], ["P", 0.9677, 0.0032, 0.5481], ["O", 0.2662, 0.5936, 0.7251], ["O", 0.7132, 0.3005, 0.5605], ["Mg", 0.6664, 0.4031, 0.3784], ["O", 0.6587, 0.5869, 0.6482], ["P", 0.9716, 0.0668, 0.8496], ["O", 0.8429, 0.3094, 0.4804], ["O", 0.6071, 0.3155, 0.3059], ["O", 0.7758, 0.4438, 0.6692], ["O", 0.3641, 0.5213, 0.7948], ["P", 0.8235, 0.7089, 0.7555], ["O", 0.4564, 0.5021, 0.4775], ["O", 0.6038, 0.9366, 0.6095], ["P", 0.8427, 0.6838, 0.4678], ["P", 0.8846, 0.3724, 0.8606], ["O", 0.3173, 0.9808, 0.8403], ["O", 0.8994, 0.1635, 0.2417], ["O", 0.5003, 0.2651, 0.4153], ["O", 0.6321, 0.1506, 0.6966], ["O", 0.0314, 0.4733, 0.6782], ["O", 0.0035, 0.5162, 0.8537], ["P", 0.1516, 0.2995, 0.5528], ["O", 0.7233, 0.4832, 0.2324], ["P", 0.3981, 0.5958, 0.3401], ["O", 0.1847, 0.9209, 0.2826], ["P", 0.0202, 0.7523, 0.5552], ["P", 0.9632, 0.2583, 0.7732], ["P", 0.5117, 0.4742, 0.6246], ["P", 0.5502, 0.0462, 0.7356], ["O", 0.323, 0.0736, 0.4732], ["P", 0.8715, 0.2831, 0.4218], ["P", 0.4507, 0.4129, 0.5193], ["O", 0.1869, 0.9349, 0.7466], ["O", 0.9053, 0.2259, 0.7224], ["P", 0.3105, 0.5594, 0.5996], ["O", 0.2513, 0.078, 0.2082], ["Mg", 0.6702, 0.8708, 0.8077], ["Mg", 0.1949, 0.8759, 0.4514], ["O", 0.0855, 0.3284, 0.5112], ["O", 0.7651, 0.5823, 0.3419], ["O", 0.5011, 0.3082, 0.5087], ["O", 0.7343, 0.2616, 0.2356], ["O", 0.427, 0.5548, 0.6345], ["P", 0.7177, 0.2221, 0.517], ["O", 0.2605, 0.3564, 0.7191], ["P", 0.2541, 0.4577, 0.7521], ["O", 0.6989, 0.5466, 0.7421], ["O", 0.5505, 0.9889, 0.3707], ["O", 0.163, 0.7344, 0.6985], ["P", 0.8451, 0.2422, 0.27], ["P", 0.8082, 0.732, 0.3385], ["O", 0.8792, 0.7132, 0.6969], ["P", 0.4661, 0.192, 0.4646], ["Mg", 0.0754, 0.5005, 0.3433], ["P", 0.1173, 0.8316, 0.3336], ["P", 0.7396, 0.0398, 0.5885], ["O", 0.4022, 0.7345, 0.3608], ["O", 0.8638, 0.2801, 0.8104], ["O", 0.0017, 0.8838, 0.2163], ["O", 0.727, 0.0858, 0.5304], ["O", 0.9782, 0.7616, 0.439], ["O", 0.7485, 0.7525, 0.284], ["O", 0.3344, 0.5017, 0.8905], ["O", 0.3603, 0.8477, 0.4355], ["O", 0.5139, 0.2598, 0.2138], ["Mg", 0.1139, 0.8764, 0.8153], ["O", 0.767, 0.8007, 0.3783], ["P", 0.4722, 0.849, 0.405], ["O", 0.9267, 0.7142, 0.7925], ["O", 0.7416, 0.1448, 0.3148], ["P", 0.6048, 0.2749, 0.8915], ["O", 0.0577, 0.9989, 0.8454], ["P", 0.5958, 0.0082, 0.3133], ["O", 0.493, 0.9972, 0.2764], ["O", 0.8413, 0.171, 0.6157], ["Mg", 0.5978, 0.6472, 0.4334], ["P", 0.1659, 0.6027, 0.6833], ["P", 0.6225, 0.7757, 0.2682], ["O", 0.5227, 0.7283, 0.8471], ["O", 0.4809, 0.5557, 0.3733], ["O", 0.7607, 0.7995, 0.7622], ["O", 0.3016, 0.3149, 0.5421], ["O", 0.9699, 0.0282, 0.4932], ["O", 0.4807, 0.6455, 0.2865], ["O", 0.4011, 0.9262, 0.7183], ["O", 0.8162, 0.9803, 0.857], ["O", 0.0769, 0.147, 0.5764], ["O", 0.0943, 0.7713, 0.8822], ["O", 0.5099, 0.1353, 0.7769], ["O", 0.2572, 0.9696, 0.6516], ["P", 0.2503, 0.909, 0.701], ["P", 0.6375, 0.3261, 0.2515], ["O", 0.8439, 0.1342, 0.4193], ["O", 0.1956, 0.9206, 0.3768], ["O", 0.1856, 0.3982, 0.6016], ["O", 0.2495, 0.4976, 0.3275], ["O", 0.3557, 0.6145, 0.5494], ["O", 0.0181, 0.3976, 0.4081], ["O", 0.7697, 0.3086, 0.3919], ["O", 0.8777, 0.2868, 0.9051], ["Mg", 0.8236, 0.2895, 0.6667], ["O", 0.5725, 0.117, 0.8704], ["O", 0.099, 0.6884, 0.3286], ["O", 0.9682, 0.8252, 0.3269], ["O", 0.1062, 0.4003, 0.7811], ["O", 0.5833, 0.8307, 0.4314], ["O", 0.042, 0.1891, 0.8883], ["P", 0.3771, 0.6049, 0.8493], ["O", 0.4516, 0.3321, 0.6426], ["O", 0.1444, 0.8012, 0.5218], ["O", 0.4764, 0.2527, 0.8522], ["O", 0.0906, 0.0875, 0.2773], ["O", 0.2734, 0.6632, 0.8404], ["P", 0.1366, 0.9998, 0.2447], ["O", 0.9424, 0.3798, 0.2934], ["O", 0.5814, 0.1514, 0.4813], ["O", 0.6132, 0.979, 0.7669], ["O", 0.5455, 0.5004, 0.5656], ["Mg", 0.8106, 0.9495, 0.4412], ["O", 0.7415, 0.3793, 0.8581], ["O", 0.7663, 0.7682, 0.4768], ["O", 0.7296, 0.5471, 0.4439], ["O", 0.0071, 0.6842, 0.6041], ["O", 0.2601, 0.6414, 0.6339], ["O", 0.6455, 0.8948, 0.3064], ["O", 0.007, 0.8957, 0.5667], ["O", 0.8247, 0.9575, 0.5746], ["O", 0.6241, 0.8008, 0.2143], ["O", 0.99, 0.1428, 0.7942], ["P", 0.4541, 0.1053, 0.8316], ["P", 0.7552, 0.5584, 0.6852], ["O", 0.8781, 0.6545, 0.5238], ["H", 0.688, 0.496, 0.2005], ["H", 0.4161, 0.18, 0.2203], ["H", 0.0274, 0.1181, 0.2621], ["H", 0.9171, 0.8394, 0.2368], ["H", 0.9791, 0.2268, 0.8984], ["H", 0.1735, 0.5918, 0.8455], ["H", 0.0409, 0.6691, 0.8765], ["H", 0.1882, 0.7912, 0.8902]]}, "definitions": "The barrier for holes is the channel's valence edge less the insulator's, and that for electrons is the insulator's conduction edge less the channel's. By our own rule, the glass's valence edge passes over one filled level for every 20 anions, which in oxides usually puts it 0.2 to 0.7 eV under the highest, and with nitrogen can put it further. Its conduction edge passes over up to as many empty levels that are spread over fewer than ten atoms.", "run_times": ["r²SCAN and HSE06 on the channel in our DFT code, 2 runs (3 to 12 atoms): 8 to 30 s each on 16 vCPUs (AMD EPYC, Intel Xeon).", "melt, quench and vibrations of the glass with PET-MAD, 6 runs (112 atoms): 2,535 to 2,893 s each on 4 vCPUs (AMD EPYC).", "r²SCAN relaxation of the glass in our DFT code, with no result: 626 s on 16 vCPUs (AMD EPYC).", "r²SCAN relaxation of the glass in our DFT code, 5 runs (112 atoms): 201 to 725 s each on 16 vCPUs (AMD EPYC).", "levels of the glass in our DFT code, once with HSE06 and twice with dielectric-dependent PBE0, 5 runs (112 atoms): 288 to 422 s each on 16 vCPUs (AMD EPYC).", "melt and quench of the film with PET-MAD, 16 runs (140 atoms): 1,125 to 2,765 s each on 4 vCPUs (AMD EPYC, Intel Xeon).", "relaxation of the sheet on the film with PET-MAD and D3, 16 runs (176 atoms): 482 to 892 s each on 4 vCPUs (AMD EPYC).", "r²SCAN+rVV10 relaxation of the stack in our DFT code, 16 runs (176 atoms): 70 to 193 s each on 16 vCPUs (AMD EPYC, Intel Xeon)."]}